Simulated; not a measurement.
{"formula": "Ra3Fe2CmO9", "space_group": "P-3m1", "property": "magnetic ground state among collinear orders", "method": {"name": "r²SCAN+U (U = 2.5 eV on Fe)", "program": "dft", "known_error": "On oxides and halides with a U in our tests, it told rightly whether a magnet has a net moment or is an antiferromagnet in 158 of 184, missed measured ordered moments by 0.3 μB on average, and gave an order to 10 of 11 that really have none."}, "notes": ["The moments are spins alone, and a site's is that within a sphere whose radius is about 0.4 of its atom's shortest bond.", "A label such as O2 counts that element's sites, in the structure's order.", "The values with spin–orbit coupling rest on a further run, with no atom moved and the spins started along c. All the others leave it out.", "Nearly all the compounds of Cm and Ra from which the hull is built are copies of like elements' compounds, so a missing competing phase is likelier than usual.", "In our tests on oxides, the gap in r²SCAN with a U missed measured ones by 0.5 eV on average, and was about as often too wide as too narrow."], "caution": "Some of these results are doubtful; see the notes after them.", "structure": {"cell": {"a": 5.864, "c": 7.217}, "sites": [["Ra", "1a", 0, 0, 0], ["Ra", "2d", "1/3", "2/3", 0.3242], ["Fe", "2d", "1/3", "2/3", 0.8532], ["Cm", "1b", 0, 0, 0.5], ["O", "3e", 0.5, 0, 0], ["O", "6i", 0.1697, 0.8303, 0.6712]], "relaxed_in": "r²SCAN+U (U = 2.5 eV on Fe)", "starting_structure": "a guess, made by putting other elements into another crystal's structure, with its cell estimated from like compounds, by learned potentials and a fit to DFT's volumes"}, "values": {"magnetic_order": "antiferromagnetic", "kind_of_order_is_decided_in_this_method": false, "net_moment_μB_per_formula_unit": 0.0, "site_moments_μB": {"Fe": [3.8, -3.8], "Cm": [4.94, -4.94], "O2": [0.11, -0.11]}, "with_spin_orbit": {"sizes_of_spin_moments_μB": {"Fe": 3.81, "Cm": 4.66}}, "without_it_on_the_same_k_points": {"sizes_of_spin_moments_μB": {"Fe": 3.8, "Cm": 4.94}}, "list_of_orders": [{"order": "the ground state's order (spins opposed in all of the Fe–Fe pairs at 3.99 Å and none of the Cm–Fe pairs at 4.24 Å)", "energy_meV_per_magnetic_atom": -71}, {"order": "parallel spins", "energy_meV_per_magnetic_atom": 0}, {"order": "spins opposed in all of the Fe–Fe pairs at 3.99 Å and half of the Cm–Fe pairs at 4.24 Å", "energy_meV_per_magnetic_atom": 57}, {"order": "spins opposed in all of the Fe–Fe pairs at 3.99 Å and all of the Cm–Fe pairs at 4.24 Å", "energy_meV_per_magnetic_atom": 186}, {"order": "Cm opposed to Fe (spins opposed in none of the Fe–Fe pairs at 3.99 Å and all of the Cm–Fe pairs at 4.24 Å)", "energy_meV_per_magnetic_atom": 324}]}, "ground_state": {"method": "r²SCAN+U", "program": "dft", "energy_above_hull_meV_per_atom": 35}, "notes_on_the_results": {"notes": ["By their coarse meshes of k-points, the list's energies can be several meV off.", "The magnetic order is undecided, since a last start reached a state below the one that is given, and no other orders were tried there. Spins are opposed in all of the Fe–Fe pairs at 3.99 Å and in none of the Cm–Fe pairs at 4.24 Å. The spins form (001) layers 2.1 to 2.5 Å apart, three up and three down. The pairs that O bridges at over 140° are Fe–O–Fe at 3.99 Å (180°), all opposed; and Cm–O–Fe at 4.24 Å (177°), all parallel.", "This is the lowest state, but for one that is told of below, found from 19 collinear starts. The list's distances and energies, per Fe or Cm atom, are from rougher runs with fewer k-points, on one structure close to the final one. With the two compared states relaxed and with the full k-points, this state lies 35 meV per Fe or Cm atom below parallel spins. The list leaves out further states, from +60 up. In the list, the states at 0 and +324 are metals.", "Relaxed from bonds that are long and short in turn from ion to ion, which the starting structure's symmetry forbids, the crystal reaches a state with parallel spins that lies 14.5 meV per Fe or Cm atom below the state that is given. That shifts atoms by up to 0.38 Å, and the gain includes any tilts or other moves that come with it. So it would distort, and the values are the undistorted crystal's.", "The electrons with a U may settle in several states, and this is the lowest that a search found in this cell.", "The ground state's band edges weren't searched for again with spin–orbit coupling, so its gap with that may be too wide."]}}